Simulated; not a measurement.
{"formula": "InSb2Se4Br", "space_group": "C2/m", "property": "Bader charges", "method": {"name": "r²SCAN+rVV10, with Bader's analysis of the density", "program": "our DFT code", "known_error": "In our tests on over 100 crystals, our DFT code's and VASP's mean charges of an element differed by 0.01 e in the median, and by about 0.3 e at most, in perchlorates, where our DFT code's match a calculation with all the electrons."}, "notes": ["Sites are numbered by element in the order of the structure's list, and are given only where an element's atoms differ by 0.05 e or more.", "A Bader charge is not an oxidation state: in a salt it's usually smaller, and in an alloy it also counts how the atoms share the space.", "Our own script averages the atoms' charges, and gives any maximum of the density on a bond between two like atoms of a non-metal or metalloid to those atoms.", "The values leave out spin–orbit coupling.", "The remaining notes are on the crystal's structure and ground state.", "The gap in r²SCAN+rVV10 is typically 20 to 30% too narrow, by our tests."], "values": {"mean_charges_e": {"In": 1.29, "Sb": 1.03, "Se": -0.68, "Br": -0.61}, "charges_of_unlike_sites_e": {"Se1": -0.63, "Se2": -0.71, "Se3": -0.81, "Se4": -0.58}, "mean_basin_volumes_Å3": {"In": 16.6, "Sb": 24.4, "Se": 29.6, "Br": 36.8}}, "structure": {"cell": {"a": 20.929, "b": 4.005, "c": 12.056, "beta": 118.65}, "sites": [["In", "4i", 0.1636, 0, 0.4394], ["Sb", "4i", 0.2038, 0, 0.0933], ["Sb", "4i", 0.4523, 0, 0.2222], ["Se", "4i", 0.0381, 0, 0.2162], ["Se", "4i", 0.1798, 0, 0.8594], ["Se", "4i", 0.2877, 0, 0.6556], ["Se", "4i", 0.4015, 0, 0.9768], ["Br", "4i", 0.395, 0, 0.4669]], "relaxed_in": "r²SCAN+rVV10", "starting_structure": "a measured one from the Crystallography Open Database"}, "ground_state": {"method": "r²SCAN+rVV10", "program": "our DFT code", "energy_above_hull_meV_per_atom": 0, "magnetic_order": "none"}, "run_times": {"this_property": ["Our DFT code, r²SCAN+rVV10 single point with Bader charges (16 atoms, 81 k-points): 19 s on 16 vCPUs (AMD EPYC)."]}}